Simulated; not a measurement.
{"property": "core-level binding energies and their shifts (XPS)", "surface": "bare Ru(0001)", "species": "H2O (water), adsorbed whole. Its O is bonded to 1 Ru of the surface.", "structure_from": "r²SCAN+rVV10 in our DFT code relaxed it, after a search with a learned potential. It's the lowest structure found in which the adsorbate stays whole, and its reactions, which may lead lower, weren't searched for. In that functional it lies at -0.74 eV from the clean slab and the free adsorbate.", "series": ["Core levels after adsorption of the hydrides of C, N, O and F on bare Ru(0001), changing the element", "Core levels after adsorption of the hydrides of group 16 on bare Ru(0001), changing the element", "Core levels after adsorption of water and the alcohols, ROH, on bare Ru(0001), changing the group R", "Core levels after adsorption of oxidants on bare Ru(0001), changing the oxidant", "Core levels after adsorption of H2O on the close-packed faces of bare metals, changing the metal", "Core levels after adsorption of H2O on the metals, nitrides and oxides that meet in selective deposition, changing the surface", "Core levels after adsorption of H2O on Ru(0001), changing how the surface is ended"], "slab": "The slab was cut from the bulk crystal, with 4 atomic layers. The lowest 2 are held at the bulk's places. Here its cell has 64 Ru, O and 2 H in all, on 1.01 nm², which makes 0.99 of the added species per nm².", "definition": "A binding energy is the energy that takes one electron out of that atom's core shell, with the other electrons relaxed and the nuclei held, as in the main line of an X-ray photoelectron spectrum (XPS). It counts from the Fermi level. For a shift from a gas, the clean face's work function is added. A shift is this line less the other, so that a positive one is a higher binding energy. Its initial-state part is the change in the depth of the shell's Kohn–Sham level without a hole, and its final-state part is the rest, which is negative where the hole is better screened. Satellites, multiplets and vibrations are left out.", "method": "Plane-wave PAW DFT in VASP 6.6.1, in r²SCAN, RPBE and PBEsol, all on that one structure, with a cutoff of 450 eV, real-space projectors, Gaussian smearing of 0.15 eV, a shifted 3×3 mesh, and the Coulomb kernel cut off across the vacuum. The PAW files are Ru, O and H. Each energy is the difference of two self-consistent total energies, with and without the hole (ΔSCF). The hole is spherical and has no spin, and the rest of the core is frozen. The runs have no spin. The electron goes to the Fermi level. Our own classical correction, for a charge and its mirror image with the calculated dipole, takes out the repulsion of the hole's periodic images. Charges are Bader's, from critic2, and count the hole's own. They're only a rough guide to a shift, since a hole makes its atom's basin swell, and the border between two atoms of one element moves easily. So a species' gain of Bader electrons overstates what the hole draws from the slab, most of all where its atom is bonded to the surface. A bond here is a distance within about 0.4 Å of the sum of two covalent radii.", "scale": "The calculation gives only differences, so each functional is made to match one measured line of each element, which no shift depends on: O 1s at 539.9 eV in H2O gas (as given by Ozaki et al., 2016); Ru 3d5/2 at 280 eV from the Fermi level in ruthenium (as given by the X-Ray Data Booklet).", "known_errors": "Our lab check was on faces of metals, clean and with atoms or small molecules. r²SCAN missed 19 measured shifts of the substrate's own top atoms by 0.07 eV on average, or 20% of their mean size (RPBE by 0.06 eV and PBEsol by 0.06 eV), and by 0.1 at most, and had the right sign in 15 of the 15 of 0.2 eV or more. It missed 34 binding energies by 0.20 eV on average, or 0.05% (RPBE by 0.26 eV and PBEsol by 0.27 eV), and by 0.7 at most. In a change of those from one species or surface to another it missed by 0.29 eV, or 23% of the changes' mean size. That met our own marks. On the molecules by which we chose the PAW files, r²SCAN's shifts differed on average from those of all-electron PySCF, whose whole core relaxes, by 0.03 eV for O (2%; 8 molecules; 0.05 eV in the final-state part alone) and 0.34 eV for Ru (5%; 3 molecules; 0.07 eV in the final-state part alone). In tests on Al, Cu or Ru, a line moved by 0.02 eV on average and 0.07 at most with the holes twice as far apart, at the same coverage (6 holes, in PBEsol); by 0.01 eV on average and 0.02 at most with a finer k-mesh (6 holes, in PBEsol); by 0.04 eV on average and 0.14 at most with a cutoff of 600 eV and exact projectors (6 holes, in r²SCAN). At the top of a tall species the holes' distance moved one by 0.11 eV. No thicker slab of a metal was tested. No shift of a surface species from a free molecule was checked against measurements, and such a one also has the error of the face's vacuum level. The lines are for this coverage, and include the field of the species in the other cells. In three PBEsol tests outside metals, a quarter of the coverage moved a line by 0.14 to 0.37 eV, or 14 to 27% of the species' change to the vacuum level. A line also depends on its structure: bonds 0.02 Å shorter moved one molecule's Hf 4f by 0.22 eV.", "substrate": {"about": "Its own lines are of a hole in a supercell of 96 atoms of the bulk crystal, at the slab's calculated lattice. The scales' crystals have lattices of their own, so even a pure metal's line can differ a little from the one that sets its scale.", "binding_energy_eV": {"Ru 3d5/2": {"r²SCAN": 279.99, "RPBE": 280.0, "PBEsol": 279.99}}, "clean_face's_work_function_eV": {"r²SCAN": 5.05, "RPBE": 4.87, "PBEsol": 5.17}, "work_function_with_the_species_in_r²SCAN_eV": 4.53}, "lines": [{"line": "O 1s", "atom": "O1", "which_is": "O in H2O, bonded to 2 H, and to Ru of the surface", "atoms_like_it_with_itself": 1, "bond_lengths_ang": {"H": [0.97, 0.97], "surface Ru": [2.26]}, "height_over_the_clean_face's_outermost_heavy_atom_ang": 2.3, "binding_energy_eV": {"r²SCAN": 533.22, "RPBE": 533.14, "PBEsol": 533.11}, "shifts": [{"from": "free H2O's O bonded to 2 H", "eV": {"r²SCAN": -1.63, "RPBE": -1.89, "PBEsol": -1.62}, "initial-state_part_in_r²SCAN_eV": 2.43, "final-state_part_in_r²SCAN_eV": -4.06}], "in_r²SCAN": {"bader_charge_without_and_with_the_hole_e": [-1.24, null], "species'_gain_of_bader_electrons_with_the_hole": 0.54, "correction_for_the_hole's_images_already_included_eV": -0.01}}, {"line": "Ru 3d5/2", "atom": "Ru2", "which_is": "surface Ru bonded to 9 Ru, and to O of the species", "atoms_like_it_with_itself": 1, "bond_lengths_ang": {"Ru": "2.59 to 2.72", "species O": [2.26]}, "height_over_the_clean_face's_outermost_heavy_atom_ang": 0.0, "binding_energy_eV": {"r²SCAN": 279.83, "RPBE": 279.82, "PBEsol": 279.85}, "shifts": [{"from": "the substrate's own line", "eV": {"r²SCAN": -0.17, "RPBE": -0.18, "PBEsol": -0.14}, "initial-state_part_in_r²SCAN_eV": -0.12, "final-state_part_in_r²SCAN_eV": -0.05}], "in_r²SCAN": {"bader_charge_without_and_with_the_hole_e": [0.1, -0.17], "correction_for_the_hole's_images_already_included_eV": 0.0}}], "agreement_of_the_functionals": {"shifts_whose_sign_they_agree_on": 2, "shifts_whose_sign_they_disagree_on": 0, "their_mean_span": "0.16 eV, or 17% of the shifts' mean size"}, "clean_face's_top_atoms'_binding_energies_in_r²SCAN_eV": ["Ru bonded to 9 Ru, 0.0 Å deep: 279.65", "Ru bonded to 12 Ru, 2.0 Å deep: 280.16"], "structure": {"about": "In Å, with z along the outward normal. The atoms with lines are numbered, and the rest of the species and the slab's nearest atoms follow.", "cell_ang": [[10.788, 0.0, 0.0], [-5.394, 9.343, 0.0], [0.0, 0.0, 19.0]], "atoms": ["O1 0.00 0.00 0.00", "Ru2 -0.01 0.01 -2.26", "H -0.09 0.93 0.25", "H -0.84 -0.42 0.24", "Ru -1.36 0.78 -4.34", "Ru -0.01 -1.55 -4.35", "Ru 1.34 0.79 -4.35", "Ru -1.37 2.36 -2.30", "Ru 1.34 -2.35 -2.30", "Ru 2.70 0.01 -2.30", "Ru 1.35 2.37 -2.30", "Ru -2.73 0.01 -2.30", "Ru -1.38 -2.35 -2.30"]}, "run_times": ["the ground state of a slab in VASP, in PBEsol and then RPBE and then r²SCAN (67 atoms): 1,176 s on 16 vCPUs (AMD EPYC).", "a core hole of a slab in VASP, in PBEsol and then RPBE and then r²SCAN, 2 runs (67 atoms): 1,173 to 1,607 s each on 16 vCPUs (AMD EPYC)."]}